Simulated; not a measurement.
{"formula": "MgPdSn2", "space_group": "P2_1/m", "property": "optical response and colour of a metal", "method": {"name": "r²SCAN", "program": "dft", "known_error": "In our tests on 21 metals, its reflectance near 633 nm missed the measured one by 4 percentage points in the median, but by 19 to 28 in copper, TiN and AuAl₂, and in an earlier test by 38 in VN."}, "notes": ["The spectrum is that of independent particles, without local fields or spin–orbit coupling. The free electrons' damping isn't calculated, but taken as 0.1 eV. The transitions between bands are smeared by 0.1 eV, and their lifetimes, which would smooth peaks and dips, are left out.", "A reflectance is a flat surface's at normal incidence, and the colour is that of its mirror reflection in daylight. They and ε are means over polarisations. The film is free-standing and has that mean ε, and the sunlight is AM1.5G. The sphere is far smaller than the wavelength, and a value for a range is a mean over photon energy.", "The lowest plasmon is taken as the first energy at which ε₁ rises through zero with an ε₂ under 2, or under 5 if that zero is sharp. The strongest peak of energy loss can lie far higher. Over 8 eV ε₁ often grazes zero, so the plasmon can be many eV wide, and another zero could have counted. Its energy hasn't been tested against measurement.", "The remaining notes are on the crystal's structure and ground state.", "r²SCAN puts grey tin, the reference for Sn, about 0.1 eV per atom too far below white tin, the metal (against the real difference in Mehl et al., arXiv:2010.07168). So a metal's formation energy can be about 0.1 eV too high for each Sn atom, as our fit to measured intermetallics also finds, with a wide scatter. That changes its energy above the hull only where elemental Sn is a competing phase."], "structure": {"cell": {"a": 4.151, "b": 8.312, "c": 5.287, "beta": 108.91}, "sites": [["Mg", "2e", 0.0641, 0.25, 0.1293], ["Pd", "2e", 0.7707, 0.25, 0.5555], ["Sn", "4f", 0.3422, 0.0473, 0.716]], "relaxed_in": "r²SCAN", "starting_structure": "a calculated one from the Alexandria database"}, "values": {"unscreened_plasma_energy_of_free_electrons_eV": 5.36, "least_unscreened_plasma_energy_over_polarisations_eV": 4.38, "polarisation_of_plasmon_and_onset": "in the direction in which the crystal conducts best", "lowest_plasmon_eV": 13.47, "interband_onset_eV": null, "reflectance_percent": {"450 nm": 64, "550 nm": 63, "633 nm": 64, "650 nm": 64}, "permittivity_at_633_nm": {"ε1": -8.9, "ε2": 25}, "interband_ε2": {"0.5 eV": 54, "0.75 eV": 54, "1 eV": 55, "1.25 eV": 38, "1.5 eV": 29, "2 eV": 24, "3 eV": 13, "5 eV": 6.4}, "plasmonic_quality_−ε1/ε2_at_633_nm": 0.35, "colour_CIELAB": {"L*": 84, "a*": 1, "b*": 0, "C*": 1}, "sunlight_absorbed_by_an_opaque_piece_percent": 33, "daylight_through_a_10_nm_film_percent": 19, "width_of_hyperbolic_range_eV": 0.0, "absorption_of_a_small_sphere_in_water_um2_per_um3": {"400 to 700 nm": 13, "700 to 1350 nm": 3.9}, "mean_interband_ε2_from_800_to_2500_nm": 47}, "ground_state": {"method": "r²SCAN", "program": "dft", "energy_above_hull_meV_per_atom": 90, "magnetic_order": "none"}, "notes_on_the_results": {"notes": ["The free electrons' plasma energy is 5.36 eV (5.9 at 44° from a, 5.7 along b and 4.4 at 25° from c). The plasmon is given for light polarised in the direction in which the crystal conducts best. With the transitions between bands, the lowest plasmon lies at 13.47 eV, where that polarisation's ε₁ rises through zero and ε₂, with the free electrons' part, is 0.61.", "Up to 8 eV, the mean ε₂ of the transitions between bands has a local peak of 58 at 0.8 eV. For light polarised in the direction in which the crystal conducts best, the ε₂ of the transitions between bands is already over 1 at 0.3 eV, the lowest energy that is looked at, so no onset is given. A clear window, in which it stays under 1 just above the plasmon, is looked for only where the plasmon lies under 5 eV.", "At 633 nm, by axis, ε is −19 + 32i at 35° from c, −9.6 + 18i along b and 2.3 + 26i at 16° from a. Depending on the polarisation, the reflectance runs from 57 to 72%, a contrast of 16 points by the unrounded values.", "The absorption of a small sphere of it in water has no strong, clear peak between 0.5 and 5 eV, but rises to 83 μm² per μm³ by 5 eV. The sphere's plasmon needs ε₁ near −3.5 and a small ε₂.", "From 1.37 eV to 2.05 eV, ε₁ is negative for one polarisation and positive for another, and that is the widest of several such stretches. But to count as hyperbolic it has to be larger in size than ε₂ in both, and no such range is 0.05 eV wide. Within that stretch it comes nearest at 1.80 eV, where ε is −13 + 21i along b and 3.9 + 25i at 23° from a."]}, "run_times": {"this_property": ["r²SCAN single point with independent-particle optics (8 atoms, 384 k-points, 96-point k-mesh for the optics, 118 bands, k·p interpolation between the k-points): 2.8 min on 4 vCPUs (Intel Xeon)."]}}